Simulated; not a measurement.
{"property": "charge levels of a point defect", "host": "zinc-blende CdTe", "formula": "CdTe", "space_group": "F-43m", "defect": "an interstitial H", "symbol": "H_i", "method": "The defects' values and the gaps are calculated by DFT, and not measured. The main ones are the hybrid HSE06's, with r²SCAN's beside them where those were obtained. The program is the DFT code, a plane-wave PAW code, at 420 eV, with one mean-value k-point in each supercell. In every functional the cell is held at r²SCAN's lattice, and the host's sites and the distances between them are r²SCAN's. At each charge r²SCAN relaxed many starts in the small cell (sites, bonds made or broken, spins and random moves), and the best of those in the main cell. HSE06 then relaxed the best few at the charges that might be stable, with further starts where a carrier might settle on one atom. Charged cells have Kumagai and Oba's correction (Phys. Rev. B 89, 195205), by our own code, with the static permittivity. Band edges are the perfect crystal's in the same functional, a hybrid's from a coarse mesh plus r²SCAN's change to a fine one, and they aren't shifted to the measured gap. As a check of the size, r²SCAN's lowest structures were relaxed again in the large cell. There is no spin–orbit coupling, dispersion term or vibrational energy. Each run's spin is collinear and fixed. Open shells with no net spin were tried only on dangling bonds in a covalent crystal, or where some moments had turned over by themselves. Holes on separate anions were mostly tried only with parallel spins, so their net spin is undecided.", "known_error": "Against 60 measured levels of pairs, most of them in Si and none a deep one in an oxide, this method's HSE06 missed by 0.09 eV on average and by at most 0.42, so close levels or spins may be in the wrong order, and 14 of the 60 came out metastable or at or beyond a band's edge. Against 18 measured binding energies HSE06 missed by 0.21 eV on average and by at most 0.74, nearly always binding too strongly. Other functionals' values weren't checked against measurements. Levels in wide-gap oxides and nitrides are probably less sure, since they move with the share of exact exchange. The large cell moved about 95% of r²SCAN's levels and bindings by 0.09 eV or less, though it tends to move a layered host's further. Searching 61 defects again, with three times the random moves, found a lower state in HSE06 for 5 of them, by 0.2 to 0.5 eV, and at 7 of 183 stable charges.", "definitions": "Each charge has the lowest sites, shape and spin that were found for it, so a level may join states on unlike sites. Levels are thermodynamic. Stable charges, structures and unlabelled values are HSE06's. A level at or just beyond an edge is of a localised state, and may lie inside the real gap, above all where HSE06's is too narrow. Another functional's values are for the same charges, from its own valence band, and may lie outside its own gap. They're left out where no such state was obtained in it, or its lowest isn't counted. A state isn't counted if a carrier has over 30% of its weight spread on the far half of the atoms, so shallow, hydrogen-like levels are missing, and such a donor or acceptor shows as charged across the gap. Nor is one in which the host breaks down at an extreme charge, by joining its anions with more holes than the parts bring or by further atoms leaving their sites, though most that have a milder charge's shape do count, as do most pairs with v_O at +2. Such states weren't searched in full. A state's energy is its cell's less the perfect cell's, with its electrons exchanged at the valence band's top and no reservoir for its atoms. Its nearest atoms are in Å from its middle. An atom's moment is the spin in its share of the cell, which can be a neighbour's dangling bond's. A small v is a vacancy.", "notes_with_values_in_HSE06_unless_they_name_another_method": [], "band_gap_eV": {"HSE06": 1.51, "r2SCAN": 1.17}, "stable_charges_in_HSE06": [1, -1], "charge_transition_levels": [{"transition": "(+1/-1)", "above_valence_band_eV": {"HSE06": 1.34, "r2SCAN": 1.01, "r2SCAN_in_the_large_cell": 1.01}, "below_conduction_band_in_HSE06_eV": 0.17}], "levels_of_metastable_charges_between": [{"transition": "(0/-1)", "above_valence_band_eV": {"HSE06": 0.88, "r2SCAN": 0.56, "r2SCAN_in_the_large_cell": 0.56}, "below_conduction_band_in_HSE06_eV": 0.63}], "states": [{"method": "HSE06", "charge": 1, "stable_for_fermi_levels_eV": [0.0, 1.34], "net_spin_μB": 0, "structure": "One H lies between the sites, with 1 Te at 1.67 Å. Of the host's other atoms, these have drawn apart: Te–Cd from 2.84 to 4.05 Å.", "energy_eV": {"HSE06": -15.687}, "of_which_Kumagai_Oba_correction_eV": 0.1, "nearest_atoms": ["H 0.00 0.00 0.00", "Te -0.96 -0.96 0.96", "Cd 1.37 1.38 -1.37", "Cd -2.47 -2.47 -1.05", "Cd 1.05 -2.47 2.47", "Cd -2.47 1.06 2.47", "Te 2.63 -0.73 -2.63", "Te -0.74 2.64 -2.63", "Te 2.63 2.64 0.74"], "next_state_found": {"method": "HSE06", "higher_by_eV": {"HSE06": 0.17}, "net_spin_μB": 0, "structure": "One H lies between the sites, with 1 Te at 1.66 Å. Of the host's other atoms, these have drawn apart: Cd–Te from 2.84 to 3.95 Å."}}, {"method": "HSE06", "charge": 0, "stable_for_fermi_levels_eV": null, "net_spin_μB": 1, "structure": "One H lies between the sites, with 1 Cd at 1.85 Å and 1 Te at 1.97 Å. Of the host's other atoms, these have drawn apart: Te–Cd from 2.84 to 3.82 Å. Its largest moments, in μB, are 0.41 on Te, 0.24 on H and 0.11 on Cd.", "energy_eV": {"HSE06": -13.884}, "of_which_Kumagai_Oba_correction_eV": 0}, {"method": "HSE06", "charge": -1, "stable_for_fermi_levels_eV": [1.34, 1.51], "net_spin_μB": 0, "structure": "One H lies between the sites, with 2 Cd at 1.95 to 1.97 Å. Of the host's other atoms, these have drawn together: Cd–Cd from 4.64 to 3.35 Å.", "energy_eV": {"HSE06": -13.005}, "of_which_Kumagai_Oba_correction_eV": 0.091, "nearest_atoms": ["H 0.00 0.00 0.00", "Cd -1.01 -1.19 1.18", "Cd -1.04 1.18 -1.19", "Cd 1.84 1.65 1.67", "Cd 1.84 -1.68 -1.65", "Te -3.34 -0.02 0.01", "Te 0.26 3.37 0.07", "Te 0.26 -0.07 -3.38", "Te 0.26 0.04 3.40", "Te 0.26 -3.40 -0.05", "Te 3.47 -0.02 0.01"]}], "search": {"charges_tried": [-3, -2, -1, 0, 1, 2, 3], "r2SCAN_relaxations_in_the_small_cell": 390, "r2SCAN_relaxations_in_the_main_cell": 30, "HSE06_relaxations": 8}, "host_crystal": {"lattice": "relaxed in r²SCAN", "primitive_cell_Å": ["3.2787 -3.2787 0.0000", "-3.2787 0.0000 -3.2787", "3.2787 3.2787 0.0000"], "atoms_Å": ["Cd 0.0000 0.0000 0.0000", "Te 1.6394 -1.6394 -1.6393"], "static_permittivity_in_r2SCAN_xx_yy_zz": [10.7, 10.7, 10.7], "supercells": {"small": {"atoms": 64, "nearest_image_Å": 13.1}, "main": {"atoms": 216, "nearest_image_Å": 19.7, "matrix": [[-3, -6, -3], [-3, 0, 3], [-3, 0, -3]], "k_point": [0.23, -0.23, -0.25]}, "large": {"atoms": 304, "nearest_image_Å": 24.1}}}, "run_times": ["search of many r²SCAN relaxations, four at a time, in the small cell, 7 runs (65 atoms): 2,602 to 6,774 s each on 16 vCPUs (AMD EPYC).", "r²SCAN relaxation, in the main cell, 31 runs: 7 to 42 s each on one H100.", "HSE06 band edges, in the primitive cell (2 atoms): 16 s on 32 vCPUs (AMD EPYC).", "r²SCAN band edges, in the primitive cell, 2 runs (2 atoms): 8 to 29 s each on 32 vCPUs (AMD EPYC).", "HSE06 relaxation, in the main cell, 9 runs: 29 to 109 s each on one H100.", "r²SCAN relaxation, in the large cell, 4 runs: 12 to 31 s each on one H100."]}